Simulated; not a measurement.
{"fragment": "SiCl2I2", "formula": "SiCl2I2", "face": "NiSi₂(111)", "about": "Part of a network of reactions for the thermal atomic layer deposition of NiSi2 on itself. The slab was cut from the crystal at rev-vdW-DF2's lattice (a = 5.437 Å), and is 10.9 Å thick, with its lowest 50% of atoms held and Si outermost. In rev-vdW-DF2 it had the lowest surface energy of 18 endings of 9 low-index faces that aren't polar, each in its smallest cell, at chemical potentials midway between those of the film's equilibria with its two neighbouring solids. In rev-vdW-DF2's tests of this slab with Cl, CO and an adatom, a finer k-mesh than the energies' moved an energy of adsorption by up to 0.02 eV (2.5%), a wider cell (where the site was the same) by 0.009 eV (1.1%), and more held layers by 0.01 eV (1.2%), where the percentages are of those energies' mean size.", "method": "Plane-wave PAW DFT. rev-vdW-DF2 made the structures and vibrations, from starts that learned potentials proposed, and r²SCAN+rVV10, optB88-vdW and RPBE are single points on those structures. optB88-vdW is close kin to rev-vdW-DF2, so their agreement shows little, and RPBE has no dispersion, so it binds large fragments too weakly. A star marks what is adsorbed. Each fragment is alone in its cell on a clean face, where a film that grows is crowded and rough. Energies are electronic, with no zero-point energy unless they say so. The slab is Ni36Si72, with its lowest 54 atoms held, in a cell of 1.15 nm² by 30 Å, with a dipole correction. Its k-mesh is 2×2 shifted for structures and 3×3 shifted for energies, which are extrapolated from a Gaussian smearing of 0.2 eV. Each energy had a search for lower electronic states. rev-vdW-DF2's also tested for a magnet, and the other methods have spin only where it found one. Free molecules and solids were relaxed in rev-vdW-DF2 too, in cells and meshes of their own, and each method has one cutoff for them and the slab. Atoms count as bonded within 1.22 times the sum of their covalent radii plus 0.1 Å, and hollows of different stacking aren't told apart. Wavenumbers are with the slab held still, so by the reduced mass the stretch of a bond to one of its atoms is too low, by up to about half where that atom is much the lighter.", "search": "The learned potential PET-MAD relaxed 112 starts, which were made by bringing the free molecule down onto the face, so a form that lies behind a barrier isn't among them. It then tried 96 changes to the lowest. Another learned potential relaxed 144 more starts. DFT relaxed 5 of the proposed structures.", "known_errors": ["Against 9 binding energies of H, O and small molecules on Ru, Rh and Ir, derived from measurements, the mean absolute error was 0.33 eV (29% of the mean size) in rev-vdW-DF2, 0.49 (43%) in r²SCAN+rVV10, 0.33 (29%) in optB88-vdW and 0.29 (25%) in RPBE. In rev-vdW-DF2, all of them were too strong. RPBE's error is mostly that of NH₃ and two alkanes, which it binds too weakly or not at all. In rev-vdW-DF2, 7 differences between them of over 0.2 eV (0.61 on average) were 25% off, and 100% had the right sign. So rev-vdW-DF2 missed our pass mark (0.2 eV and 25%, with differences under 50% off and 85% right in sign). Trends between faces are barely tested. No measured case had a halogen, a precursor or a large ligand, or was on Mo or a compound.", "A random 75 early fragments were searched again, about three times as hard and from another seed. In rev-vdW-DF2 that found a state over 0.1 eV lower (3% of a mean formation energy) in 6 of them, by at most 0.8 eV. The larger ones among them had had about 50 to 65 starts on PET-MAD, where later ones have 112."], "adsorption_energy_eV": {"reaction": "SiCl2I2(g) → SiCl2I2*", "rev-vdW-DF2": -0.6, "r²SCAN+rVV10": -0.61, "optB88-vdW": -0.73, "RPBE": 0.3, "range": "1.03 eV, 184% of their mean size (0.13 eV without RPBE)", "signs": "differ, but only by RPBE's"}, "formation_energy_eV": {"reaction": "2 HCl(g) + SiH4(g) + 2 HI(g) → SiCl2I2* + 4 H2(g)", "rev-vdW-DF2": -3.46, "r²SCAN+rVV10": -3.59, "optB88-vdW": -3.68, "RPBE": -2.19, "range": "1.49 eV, 46% of their mean size (0.22 eV without RPBE)", "signs": "agree"}, "desorption": {"about": "Whole, by detailed balance with an ideal gas, assuming that every collision sticks with no barrier, on 15 sites a nm². It may react sooner. The adsorbate's atoms vibrate harmonically on a rigid slab, with imaginary modes and those under 50 cm⁻¹ raised to that, which understates the entropy of what is loosely bound.", "°C": [200, 300, 400], "rev-vdW-DF2_zero_point_change_on_adsorbing_eV": 0.02, "free_energy_of_adsorption_at_10_Pa_eV": {"rev-vdW-DF2": [0.75, 1.01, 1.27], "r²SCAN+rVV10": [0.74, 1.0, 1.27], "optB88-vdW": [0.62, 0.88, 1.14]}, "log10_rate_constant_per_s": {"rev-vdW-DF2": [11.6, 12.5, 13.1], "r²SCAN+rVV10": [11.5, 12.4, 13.0], "optB88-vdW": [10.2, 11.3, 12.1], "range": [1.4, 1.2, 1.0]}, "unbound_at_this_structure_or_too_weakly_bound_for_a_rate_in": ["RPBE"]}, "in_rev-vdW-DF2": {"bonded": "no bond to the slab", "bonds_to_the_slab_Å": "none, and the nearest contact is 3.84 Å", "own_bonds_Å": {"Cl1–Si2": 2.05, "Si2–Cl3": 2.05, "Si2–I4": 2.45, "Si2–I5": 2.45}, "bader_charge_e": -0.02, "bader_charges_e": {"Cl1": -0.71, "Si2": 2.26, "Cl3": -0.73, "I4": -0.42, "I5": -0.42}, "work_function_eV": {"clean": 4.74, "with_it": 4.69}, "largest_move_of_a_slab_atom_Å": 0.01, "wavenumbers_cm-1": "12 12 15 27 27 31 77 99 135 142 148 254 395 509 561", "structure_Å": "Cl1 0.00 0.00 6.01; Si2 0.11 -0.07 3.97; Cl3 -1.54 0.89 3.20; I4 2.14 1.09 3.21; I5 0.12 -2.40 3.21"}, "run_times": ["a search for a fragment's poses with the learned potential PET-MAD (113 atoms): 1,098 s on 16 vCPUs (Intel Xeon).", "relaxations with a learned potential, and not DFT (113 atoms): 18 s on one shared H100.", "rev-vdW-DF2 relaxation of a slab, 6 runs (108 to 113 atoms): 33 to 182 s each on 16 vCPUs (AMD EPYC, Intel Xeon).", "rev-vdW-DF2 single point on a slab, with a search for lower electronic states, 3 runs (108 to 113 atoms): 26 to 774 s each on 16 vCPUs (AMD EPYC, Intel Xeon).", "r²SCAN+rVV10 single point on a slab, with a search for lower electronic states, 2 runs (108 to 113 atoms): 154 to 289 s each on 16 vCPUs (AMD EPYC, Intel Xeon).", "optB88-vdW single point on a slab, with a search for lower electronic states, 2 runs (108 to 113 atoms): 47 to 92 s each on 16 vCPUs (AMD EPYC).", "RPBE single point on a slab, with a search for lower electronic states, 2 runs (108 to 113 atoms): 34 to 63 s each on 16 vCPUs (AMD EPYC).", "rev-vdW-DF2 force constants of an adsorbate by finite differences in the DFT code (113 atoms): 1,176 s on 16 vCPUs (Intel Xeon)."]}